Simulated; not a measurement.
{"formula": "Sn5S2Br6", "space_group": "C2/m", "property": "effective masses", "method": {"name": "r²SCAN+rVV10 without spin–orbit coupling or phonons, as the bare bands' conductivity masses, averaged over each edge's carriers at 300 K", "program": "The DFT code and BoltzTraP2 26.3.1", "known_error": "In our tests against HSE06 with spin–orbit coupling, r²SCAN's mean masses were 8% off for the electrons of 12 semiconductors and 13% off for the holes of nine, which were mostly too light."}, "notes": ["A carrier's mass is the harmonic mean over directions.", "The distance to the next band is the least at one k-point, among the states within 0.1 eV of the edge.", "Spin–orbit coupling on its heavy atoms can change the masses markedly.", "Coordinates of k are in the reciprocal axes of the conventional cell.", "The remaining notes are on the crystal's structure and ground state.", "The gap in r²SCAN+rVV10 is typically 20 to 30% too narrow, by our tests."], "values": {"electron_mass_mₑ": 0.51, "electron_masses_by_direction_mₑ": {"along b": 0.25, "along a": 0.56, "normal to the ab plane": 28}, "electron_mass_within_layers_mₑ": 0.47, "electron_density_of_states_mass_mₑ": 0.87, "effective_density_of_conduction_states_at_300_K_per_cm3": 2e+19, "conduction_bottom_at": "zone-boundary point k = (1, 0, 0)", "distance_to_the_next_conduction_band_eV": 0.61, "hole_mass_mₑ": 1.2, "hole_masses_by_direction_mₑ": {"along a": 0.54, "along b": 1.9, "normal to the ab plane": 9.8}, "hole_mass_within_layers_mₑ": 2.5, "hole_density_of_states_mass_mₑ": 3.1, "effective_density_of_valence_states_at_300_K_per_cm3": 1.4e+20, "valence_top_at": "near k = (0.03, 0.19, −0.11)", "distance_to_the_next_valence_band_eV": 0.09}, "structure": {"cell": {"a": 13.469, "b": 4.192, "c": 13.818, "beta": 99.18}, "sites": [["Sn", "2a", 0, 0, 0], ["Sn", "4i", 0.1215, 0, 0.464], ["Sn", "4i", 0.2168, 0, 0.771], ["S", "4i", 0.2825, 0, 0.5994], ["Br", "4i", 0.1222, 0, 0.2001], ["Br", "4i", 0.3664, 0, 0.0577], ["Br", "4i", 0.4165, 0, 0.3442]], "relaxed_in": "r²SCAN+rVV10", "starting_structure": "a calculated one, made by putting other elements into a structure from the Materials Project or the Crystallography Open Database and relaxing it with the learned potential PET-OMat"}, "ground_state": {"method": "r²SCAN+rVV10", "program": "dft", "energy_above_hull_meV_per_atom": 12, "magnetic_order": "none"}, "run_times": {"this_property": ["r²SCAN+rVV10 single point with band energies, 6 runs (13 atoms, 36 k-points): from 4 s (bands at 43 k-points) to 19 s (bands at 278 k-points) on 16 vCPUs, summing to 70 s.", "r²SCAN+rVV10 single point with band energies (13 atoms, 36 k-points, bands at 1 k-point): 5 s on 4 vCPUs (AMD EPYC).", "BoltzTraP2, band interpolation and Boltzmann transport (13 atoms, 3 bands, 763 irreducible k-points): 20 s on 4 vCPUs (Intel Xeon).", "Together these used 20 vCPU-minutes."]}}